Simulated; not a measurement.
{"material": "A free film of hexagonal (P-3m1) La2O3 with (10-10) faces, 8 layers of cations thick, at its crystal's own lattice, bare", "series": ["A free film of hexagonal (P-3m1) La2O3 with (10-10) faces, at its crystal's own lattice, bare. What changes is the thickness."], "method": "Plane-wave PAW DFT in VASP 6.6.1, with static nuclei and a 600 eV cutoff, on a neutral periodic film of La16O24 with 14 Å of vacuum and a dipole correction. It was cut from the crystal's r²SCAN+rVV10 structure (indexed on a cell of 3.927, 3.927 and 6.079 Å at 90.0°, 90.0° and 120.0°), with a face of 3.927 × 6.079 Å at 90.0°. Energies are on a 3×1 k-mesh that is shifted off Γ. Levels are on a 4×2 one with Γ, which can miss a band's edge, and so are HSE06's energies, as differences from r²SCAN+rVV10's. One-shot HSE06 is HSE06's energy and levels on r²SCAN+rVV10's orbitals, without self-consistency. There is no vibrational energy, substrate or electrode. The learned potential PET-MAD, with an electrostatic term of ours, relaxed 172 arrangements of a face on 1 cut between the layers of cations, with the inside held, and then 31 whole films. With its steps, r²SCAN+rVV10 relaxed 5 structures, and this is the lowest that keeps the phase. The others ended +0.00, +0.11, +0.11 and +0.11 eV from it. No larger cell was searched, and no other phase unless the film fell into it. Every atom was free, with no symmetry. The other functionals' values are single points on that structure and on its crystal's. By our own marks, a film keeps its phase if at most a twentieth of its middle layers' bonds break, as few are new, and as vectors they lie within 0.35 Å of the crystal's on average. A bond that moves by over 1.2 Å counts as broken.", "known_errors": ["r²SCAN+rVV10's bare surface energies, as means over Wulff shapes, against 17 measured on oxides, nearly all by calorimetry on powders: 28% off on average (our mark is 25%), and 7 are too large in size; the changes between them are 79% off (mark 50%), and 37 of 49 go the right way. This missed our marks. The measurements disagree too: monoclinic ZrO2 has 3.45 J/m² by its heat of solution (Radha et al., 2009), and 1.93 by that of adsorbing water (Drazin and Castro, 2015).", "r²SCAN+rVV10's shifts of the outer atoms, against 18 from diffraction on TiO2, Al2O3, MgO and ZnO: 64% off on average (our mark is 40%), and 12 are too large in size; 16 of 18 have the right sign. This missed our marks.", "The crystals' ionisation energies in HSE06, one-shot or self-consistent, against 9 from photoemission on oxides and GaN: 7% off on average (our mark is 10%), and 3 are too large in size; the changes between them are 71% off (mark 50%), and 24 of 27 go the right way. This missed our marks.", "A search with twice the effort, from another seed, found a lower form, by over 0.02 J/m², in 0 of 40 bare films that keep their phase. The largest gain was 0.00 J/m², or 0% of their mean surface energy.", "The records give the forms so found, but a film with no such start may have missed as much.", "In PBEsol, Quantum ESPRESSO's energies for each area differ from VASP's by 1.1% on average, in 82 of our bare films.", "On average over the 28 of our bare La2O3 films that had both, one-shot HSE06 differs from self-consistent HSE06 by 0.1% in the energy for each area, +0.13 eV (+2.4%) in the ionisation energy and +0.15 eV (+3.5%) in the gap."], "thickness_at_the_crystal's_density_nm": 2.72, "r²SCAN+rVV10_phase": "Of the 76 bonds that its middle has as cut, it has broken 0, and it has made 0 new. As vectors they lie 0.03 Å from the crystal's. The coordination there is 5.9. So it keeps its phase.", "energies": {"about": "The film's energy over that of its crystal, for the area of its two faces, so it's their mean.", "surface_energy_J_per_m2": {"r²SCAN+rVV10": 1.65, "r²SCAN": 1.434, "PBEsol": 1.39, "LDA": 1.596, "one-shot HSE06": 1.332, "spread_as_percent_of_the_main_value": 19}, "the_compound's_usual_phase": "hexagonal (P-3m1)", "the_film's_energy_over_that_phase's_crystal_meV_per_cation": {"r²SCAN+rVV10": 307.3, "r²SCAN": 267.1, "PBEsol": 258.9, "LDA": 297.3, "one-shot HSE06": 248.0}}, "r²SCAN+rVV10_stress": {"about": "The film's stress beyond its crystal's, as the mean of its two faces. It's positive where a face would shrink, and x is along the cell's first axis.", "surface_stress_N_per_m": {"xx": 3.57, "yy": -0.77, "xy": 0.36}}, "levels_eV": {"the_top's_vacuum_over_the_bottom's": {"r²SCAN+rVV10": 0.04, "r²SCAN": 0.04, "PBEsol": 0.04, "LDA": 0.04}, "about_the_edges": "Against the vacuum beside each face. The film's own edges are its last filled and first empty levels, wherever in the film they lie. The crystal's edges are those of the bulk, placed by the mean potential at the middle layers' cations, so they leave out surface states and confinement.", "the_film's_own_edges": {"r²SCAN+rVV10": {"top": {"ionisation_energy": 4.98, "electron_affinity": 1.67}, "bottom": {"ionisation_energy": 4.94, "electron_affinity": 1.63}, "gap": 3.3}, "one-shot HSE06": {"top": {"ionisation_energy": 5.69, "electron_affinity": 1.42}, "bottom": {"ionisation_energy": 5.65, "electron_affinity": 1.38}, "gap": 4.27}}, "the_crystal's_edges": {"r²SCAN+rVV10": {"top": {"ionisation_energy": 5.67, "electron_affinity": 1.44}, "bottom": {"ionisation_energy": 5.64, "electron_affinity": 1.4}, "gap": 4.23}, "one-shot HSE06": {"top": {"ionisation_energy": 6.39, "electron_affinity": 0.95}, "bottom": {"ionisation_energy": 6.36, "electron_affinity": 0.92}, "gap": 5.44}}}, "r²SCAN+rVV10_structure": {"about": "Coordinations are Hoppe's effective ones, with their weighted bond lengths. An anion's charge is Bader's, with its hydrogens'. A face's anions are those down to 1.2 Å under its outer layer of cations. As cut, each layer has cations at more than one height, and the spacings are between the layers' mean heights, not between single planes.", "space_group_within_0.05_A": "P-1", "its_cut_leaves_two_like_faces": true, "the_crystal": {"coordination": 6.0, "bond_A": 2.45, "bader_charge_e": 2.08, "anions": ["2 O on 4 cations at 2.38 Å, -1.36 e", "1 O on 6 cations at 2.71 Å, -1.43 e"]}, "layers_of_cations_from_the_top": {"coordination": [4.6, 6.0, 5.8, 6.0, 6.0, 5.8, 6.0, 4.6], "bond_A": [2.383, 2.447, 2.446, 2.452, 2.452, 2.446, 2.447, 2.383], "bader_charge_e": [2.05, 2.08, 2.08, 2.08, 2.08, 2.08, 2.08, 2.05]}, "spacings_between_them_A": [3.347, 3.439, 3.4, 3.407, 3.4, 3.438, 3.347], "their_changes_from_the_crystal's_percent": [-1.6, 1.1, 0.0, 0.2, 0.0, 1.1, -1.6], "each_face's_anions_and_any_foreign_ones_inside": {"top": ["1 O on 2 cations at 2.22 Å, -1.35 e", "2 O on 4 cations at 2.47 Å, -1.39 e"], "bottom": ["1 O on 2 cations at 2.22 Å, -1.35 e", "2 O on 4 cations at 2.47 Å, -1.39 e"]}, "cell_A": [[3.927, 0.0, 0.0], [0.0, 6.079, 0.0], [0.0, 0.0, 41.1]], "fractional_positions": {"O": "0.9337 0.3827 0.8300; 0.0229 0.9853 0.7821; 0.4859 0.3713 0.7651; 0.9988 0.6408 0.7329; 0.4987 0.9927 0.7096; 0.9987 0.3461 0.6790; 0.4995 0.6467 0.6519; 0.9996 0.9982 0.6235; 0.4996 0.3532 0.5967; 0.9998 0.6452 0.5687; 0.4999 0.9997 0.5414; 0.0000 0.3524 0.5136; 0.5001 0.6467 0.4861; 0.0001 0.9994 0.4582; 0.5002 0.3539 0.4309; 0.0003 0.6458 0.4030; 0.5002 0.0008 0.3762; 0.0003 0.3523 0.3478; 0.5010 0.6527 0.3207; 0.0009 0.0063 0.2901; 0.5006 0.3579 0.2667; 0.0137 0.6276 0.2347; 0.4760 0.0131 0.2176; 0.5663 0.6139 0.1700", "La": "0.4208 0.2340 0.8177; 0.5027 0.7637 0.7605; 0.9894 0.2512 0.7361; 0.0000 0.7533 0.6793; 0.4985 0.2447 0.6516; 0.4999 0.7545 0.5964; 0.9996 0.2446 0.5689; 0.0001 0.7541 0.5137; 0.4999 0.2450 0.4860; 0.5004 0.7545 0.4308; 0.0001 0.2446 0.4033; 0.0013 0.7543 0.3481; 0.4998 0.2456 0.3204; 0.5102 0.7477 0.2637; 0.9968 0.2352 0.2391; 0.0797 0.7640 0.1820"}}, "run_times": ["a crystal's r²SCAN+rVV10 relaxation in VASP, with steps from PET-MAD (5 atoms): 461 s on 8 vCPUs (AMD EPYC).", "a search of the faces with the learned potential PET-MAD, 2 runs (40 atoms): 86 to 152 s each on 16 vCPUs (AMD EPYC).", "a film's r²SCAN+rVV10 relaxation in VASP, with steps from PET-MAD, 19 runs (40 atoms): 1,539 to 2,778 s each on 16 vCPUs (AMD EPYC, Intel Xeon).", "a film's single points in VASP, in r²SCAN+rVV10, r²SCAN, PBEsol and the LDA, with Bader's charges by critic2 (40 atoms): 988 s on 16 vCPUs (AMD EPYC).", "a film's one-shot HSE06 single point in VASP, after one in r²SCAN+rVV10 (40 atoms): 1,715 s on 16 vCPUs (Intel Xeon).", "a crystal's single points in VASP, in r²SCAN+rVV10, r²SCAN, PBEsol and the LDA, with Bader's charges by critic2, 2 runs (5 atoms): 144 to 186 s each on 8 vCPUs (AMD EPYC, Intel Xeon).", "a crystal's one-shot HSE06 single point in VASP, after one in r²SCAN+rVV10, 2 runs (5 atoms): 145 to 155 s each on 8 vCPUs (AMD EPYC)."]}